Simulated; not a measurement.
{"material": "Cd₀.₅Mg₀.₅Se/InP on InP(110)", "family": "junctions between semiconductors of different families", "design": {"substrate": "InP", "face": "110", "first": "Cd0.5Mg0.5Se", "second": "InP"}, "junction": "Cd₀.₅Mg₀.₅Se/InP on InP(110)", "substrate": "InP", "face": "110", "method": "VASP. Each layer is strained to the substrate's lattice and relaxed in r²SCAN+rVV10. Its band edges are HSE06's, plus the shift that spin–orbit coupling gives the valence edge in r²SCAN. A superlattice of the two, relaxed in r²SCAN, lines them up. An alloy's conduction edge is the centre of its lowest unfolded valley. Its valence edge comes from the centre of its cell's three top levels, split again by the standard three-band formula, with its parents' calculated splitting under this strain and the cell's own strength of spin–orbit coupling.", "check_against_measurements": {"summary": "Against 14 measured junctions between families, the barrier for holes missed by 0.38 eV on average and by up to 0.75. Ten have germanium or its tin alloy as one side, six of them from one laboratory, and all ten steps came out too large in size. Only two join a III–V to a II–VI, and both came out about 0.2 eV too small. The other two, with silicon and copper chloride, came out 0.6 eV too small, and silicon-rich layers were left out of these rules after that was seen. Ten were measured on (001), where the offset depends on the interface's make-up, and all were calculated on (110). Barriers for electrons missed by 0.34 on average, their changes were no better than predicting none, and the gaps weren't scored.", "properties": {"barrier for holes": {"bar": "missed, with values 0.38 eV off on average against a bar of 0.34, though its error in a change is 0.17 where predicting no change has 0.49", "least_change_taken_as_resolved": "0.65 eV"}}, "failed": {"barrier for electrons": "an error in a change of 0.34 eV, against a bar of 0.17 and 0.33 for predicting no change"}}, "limits": "The atoms are at rest and the interfaces abrupt. Each layer is taken as coherent and uniform, whether or not it could be grown so. This method's gaps are mostly too small, by up to about 0.3 eV in cubic III–V compounds, 0.5 in cubic II–VI ones and 0.9 in ZnO, so it can close a narrow gap that is really open. Real interfaces between families mix and dope each other, which is left out. Against the centre of the top levels in cells of 256 atoms, in r²SCAN without spin–orbit coupling, an alloy's valence edge was mostly within 0.04 eV, but up to 0.12 too low in alloys of very unlike anions, whose highest, partly localised level lay up to 0.18 above it. The small cell also mixes the valleys, so the conduction edge can lie 0.3 eV above the cell's lowest level, and is then uncertain by about 0.1.", "definition": "A barrier is the step in energy that a carrier meets in passing from the first layer into the second, as the mean of the superlattice's two interfaces. For electrons it is the second layer's conduction edge less the first's, and for holes the first layer's valence edge less the second's.", "barriers_eV": {"HSE06": {"electrons": -0.177, "holes": -0.831}, "HSE06 with spin–orbit coupling": {"electrons": -0.177, "holes": -0.77}}, "alignment_as_calculated": "of type I, with both carriers in the second layer, though its smaller barrier is near enough to zero for the method's error to change the type", "first_layer": {"material": "Cd0.5Mg0.5Se", "cell": "one special quasirandom structure of 32 atoms", "unstrained_a_by_Vegards_law_A": 6.025, "mean_strain_in_plane_percent": -2.32, "strain_along_growth_axis_percent": 2.37, "mean_tensile_stress_in_plane_GPa": -1.7, "mean_bond_lengths_A": {"Cd–Se": 2.633, "Mg–Se": 2.55}, "band_gap_eV": {"HSE06": 2.419, "HSE06 with spin–orbit coupling": 2.331}, "HSE06_valleys_above_conduction_edge_eV": {"Γ": [0.0], "X": [1.58, 1.59, 1.4], "L": [1.77, 1.77, 1.48, 1.48], "Δ": [1.73, 1.73, 1.57]}, "splitting_of_top_two_valence_bands_from_its_parents_under_this_strain_eV": 0.119, "small_cells_own_highest_level_above_the_valence_edge_eV": 0.019, "structure_before_relaxing": {"cell_A": [[8.323, 0.0, 0.0], [0.0, 11.77, 0.0], [0.0, 0.0, 8.642]], "symbols": ["Cd", "Se", "Cd", "Se", "Mg", "Se", "Cd", "Se", "Cd", "Se", "Cd", "Se", "Cd", "Se", "Mg", "Se", "Mg", "Se", "Cd", "Se", "Mg", "Se", "Mg", "Se", "Cd", "Se", "Mg", "Se", "Mg", "Se", "Mg", "Se"], "positions_A": [[0.0, 0.0, 1.08], [0.0, 1.471, 3.241], [2.081, 2.942, 3.241], [2.081, 4.414, 1.08], [0.0, 0.0, 5.401], [0.0, 1.471, 7.561], [2.081, 2.942, 7.561], [2.081, 4.414, 5.401], [0.0, 5.885, 1.08], [0.0, 7.356, 3.241], [2.081, 8.828, 3.241], [2.081, 10.299, 1.08], [0.0, 5.885, 5.401], [0.0, 7.356, 7.561], [2.081, 8.828, 7.561], [2.081, 10.299, 5.401], [4.161, 0.0, 1.08], [4.161, 1.471, 3.241], [6.242, 2.942, 3.241], [6.242, 4.414, 1.08], [4.161, 0.0, 5.401], [4.161, 1.471, 7.561], [6.242, 2.942, 7.561], [6.242, 4.414, 5.401], [4.161, 5.885, 1.08], [4.161, 7.356, 3.241], [6.242, 8.828, 3.241], [6.242, 10.299, 1.08], [4.161, 5.885, 5.401], [4.161, 7.356, 7.561], [6.242, 8.828, 7.561], [6.242, 10.299, 5.401]]}, "structure_after_relaxing": {"cell_A": [[8.323, 0.0, 0.0], [0.0, 11.77, 0.0], [0.0, 0.0, 8.723]], "symbols": ["Cd", "Se", "Cd", "Se", "Mg", "Se", "Cd", "Se", "Cd", "Se", "Cd", "Se", "Cd", "Se", "Mg", "Se", "Mg", "Se", "Cd", "Se", "Mg", "Se", "Mg", "Se", "Cd", "Se", "Mg", "Se", "Mg", "Se", "Mg", "Se"], "positions_A": [[-0.04, 0.006, 1.065], [-0.008, 1.379, 3.318], [2.097, 2.946, 3.283], [2.091, 4.378, 1.08], [-0.004, -0.021, 5.453], [-0.05, 1.427, 7.561], [2.11, 2.924, 7.607], [2.131, 4.439, 5.45], [-0.014, 5.941, 1.074], [-0.041, 7.388, 3.269], [2.114, 8.892, 3.282], [2.127, 10.282, 1.04], [-0.027, 5.933, 5.465], [-0.004, 7.441, 7.632], [2.084, 8.882, 7.631], [2.087, 10.313, 5.513], [4.164, 0.027, 1.087], [4.162, 1.318, 3.289], [6.218, 2.964, 3.306], [6.24, 4.325, 1.049], [4.177, -0.014, 5.475], [4.236, 1.372, 7.631], [6.24, 2.944, 7.629], [6.168, 4.391, 5.523], [4.183, 5.966, 1.071], [4.232, 7.332, 3.326], [6.24, 8.891, 3.272], [6.163, 10.212, 1.079], [4.163, 5.957, 5.477], [4.157, 7.403, 7.58], [6.231, 8.884, 7.608], [6.247, 10.262, 5.442]]}}, "second_layer": {"material": "InP", "cell": "four atoms", "unstrained_a_by_Vegards_law_A": 5.885, "mean_strain_in_plane_percent": 0.0, "strain_along_growth_axis_percent": -0.0, "mean_tensile_stress_in_plane_GPa": -0.0, "mean_bond_lengths_A": {"In–P": 2.548}, "band_gap_eV": {"HSE06": 1.411, "HSE06 with spin–orbit coupling": 1.384}, "HSE06_valleys_above_conduction_edge_eV": {"Γ": [0.0], "L": [0.81, 0.81, 0.81, 0.81], "X": [0.97, 0.97, 0.97], "Δ": [1.04, 1.04, 1.04]}, "r2SCAN_splitting_of_top_two_valence_bands_eV": 0.0, "structure_before_relaxing": {"cell_A": [[4.161, 0.0, 0.0], [0.0, 5.885, 0.0], [0.0, 0.0, 4.161]], "symbols": ["In", "P", "In", "P"], "positions_A": [[0.0, 0.0, 1.04], [0.0, 1.471, 3.121], [2.081, 2.942, 3.121], [2.081, 4.414, 1.04]]}, "structure_after_relaxing": {"cell_A": [[4.161, 0.0, 0.0], [0.0, 5.885, 0.0], [0.0, 0.0, 4.161]], "symbols": ["In", "P", "In", "P"], "positions_A": [[0.0, 0.0, 1.04], [0.0, 1.471, 3.121], [2.081, 2.942, 3.121], [2.081, 4.414, 1.04]]}}, "superlattice_before_relaxing": {"cell_A": [[8.323, 0.0, 0.0], [0.0, 11.77, 0.0], [0.0, 0.0, 34.091]], "symbols": ["Cd", "Se", "Cd", "Se", "Mg", "Se", "Cd", "Se", "Cd", "Se", "Cd", "Se", "Cd", "Se", "Mg", "Se", "Mg", "Se", "Cd", "Se", "Mg", "Se", "Mg", "Se", "Cd", "Se", "Mg", "Se", "Mg", "Se", "Mg", "Se", "Cd", "Se", "Cd", "Se", "Mg", "Se", "Cd", "Se", "Cd", "Se", "Cd", "Se", "Cd", "Se", "Mg", "Se", "Mg", "Se", "Cd", "Se", "Mg", "Se", "Mg", "Se", "Cd", "Se", "Mg", "Se", "Mg", "Se", "Mg", "Se", "In", "P", "In", "P", "In", "P", "In", "P", "In", "P", "In", "P", "In", "P", "In", "P", "In", "P", "In", "P", "In", "P", "In", "P", "In", "P", "In", "P", "In", "P", "In", "P", "In", "P", "In", "P", "In", "P", "In", "P", "In", "P", "In", "P", "In", "P", "In", "P", "In", "P", "In", "P", "In", "P", "In", "P", "In", "P", "In", "P", "In", "P", "In", "P"], "positions_A": [[8.283, 0.006, 1.065], [8.315, 1.379, 3.318], [2.097, 2.946, 3.283], [2.091, 4.378, 1.08], [8.319, 11.749, 5.453], [8.272, 1.427, 7.561], [2.11, 2.924, 7.607], [2.131, 4.439, 5.45], [8.309, 5.941, 1.074], [8.282, 7.388, 3.269], [2.114, 8.892, 3.282], [2.127, 10.282, 1.04], [8.295, 5.933, 5.465], [8.318, 7.441, 7.632], [2.084, 8.882, 7.631], [2.087, 10.313, 5.513], [4.164, 0.027, 1.087], [4.162, 1.318, 3.289], [6.218, 2.964, 3.306], [6.24, 4.325, 1.049], [4.177, 11.756, 5.475], [4.236, 1.372, 7.631], [6.24, 2.944, 7.629], [6.168, 4.391, 5.523], [4.183, 5.966, 1.071], [4.232, 7.332, 3.326], [6.24, 8.891, 3.272], [6.163, 10.212, 1.079], [4.163, 5.957, 5.477], [4.157, 7.403, 7.58], [6.231, 8.884, 7.608], [6.247, 10.262, 5.442], [8.283, 0.006, 9.788], [8.315, 1.379, 12.041], [2.097, 2.946, 12.006], [2.091, 4.378, 9.803], [8.319, 11.749, 14.176], [8.272, 1.427, 16.284], [2.11, 2.924, 16.33], [2.131, 4.439, 14.173], [8.309, 5.941, 9.797], [8.282, 7.388, 11.992], [2.114, 8.892, 12.005], [2.127, 10.282, 9.763], [8.295, 5.933, 14.188], [8.318, 7.441, 16.355], [2.084, 8.882, 16.354], [2.087, 10.313, 14.236], [4.164, 0.027, 9.81], [4.162, 1.318, 12.012], [6.218, 2.964, 12.029], [6.24, 4.325, 9.772], [4.177, 11.756, 14.198], [4.236, 1.372, 16.354], [6.24, 2.944, 16.352], [6.168, 4.391, 14.246], [4.183, 5.966, 9.794], [4.232, 7.332, 12.049], [6.24, 8.891, 11.995], [6.163, 10.212, 9.802], [4.163, 5.957, 14.2], [4.157, 7.403, 16.302], [6.231, 8.884, 16.331], [6.247, 10.262, 14.165], [0.0, 0.0, 18.486], [0.0, 1.471, 20.567], [2.081, 2.942, 20.567], [2.081, 4.414, 18.486], [0.0, 0.0, 22.648], [0.0, 1.471, 24.728], [2.081, 2.942, 24.728], [2.081, 4.414, 22.648], [0.0, 0.0, 26.809], [0.0, 1.471, 28.89], [2.081, 2.942, 28.89], [2.081, 4.414, 26.809], [0.0, 0.0, 30.97], [0.0, 1.471, 33.051], [2.081, 2.942, 33.051], [2.081, 4.414, 30.97], [0.0, 5.885, 18.486], [0.0, 7.356, 20.567], [2.081, 8.828, 20.567], [2.081, 10.299, 18.486], [0.0, 5.885, 22.648], [0.0, 7.356, 24.728], [2.081, 8.828, 24.728], [2.081, 10.299, 22.648], [0.0, 5.885, 26.809], [0.0, 7.356, 28.89], [2.081, 8.828, 28.89], [2.081, 10.299, 26.809], [0.0, 5.885, 30.97], [0.0, 7.356, 33.051], [2.081, 8.828, 33.051], [2.081, 10.299, 30.97], [4.161, 0.0, 18.486], [4.161, 1.471, 20.567], [6.242, 2.942, 20.567], [6.242, 4.414, 18.486], [4.161, 0.0, 22.648], [4.161, 1.471, 24.728], [6.242, 2.942, 24.728], [6.242, 4.414, 22.648], [4.161, 0.0, 26.809], [4.161, 1.471, 28.89], [6.242, 2.942, 28.89], [6.242, 4.414, 26.809], [4.161, 0.0, 30.97], [4.161, 1.471, 33.051], [6.242, 2.942, 33.051], [6.242, 4.414, 30.97], [4.161, 5.885, 18.486], [4.161, 7.356, 20.567], [6.242, 8.828, 20.567], [6.242, 10.299, 18.486], [4.161, 5.885, 22.648], [4.161, 7.356, 24.728], [6.242, 8.828, 24.728], [6.242, 10.299, 22.648], [4.161, 5.885, 26.809], [4.161, 7.356, 28.89], [6.242, 8.828, 28.89], [6.242, 10.299, 26.809], [4.161, 5.885, 30.97], [4.161, 7.356, 33.051], [6.242, 8.828, 33.051], [6.242, 10.299, 30.97]]}, "superlattice_after_relaxing": {"cell_A": [[8.323, 0.0, 0.0], [0.0, 11.77, 0.0], [0.0, 0.0, 34.091]], "symbols": ["Cd", "Se", "Cd", "Se", "Mg", "Se", "Cd", "Se", "Cd", "Se", "Cd", "Se", "Cd", "Se", "Mg", "Se", "Mg", "Se", "Cd", "Se", "Mg", "Se", "Mg", "Se", "Cd", "Se", "Mg", "Se", "Mg", "Se", "Mg", "Se", "Cd", "Se", "Cd", "Se", "Mg", "Se", "Cd", "Se", "Cd", "Se", "Cd", "Se", "Cd", "Se", "Mg", "Se", "Mg", "Se", "Cd", "Se", "Mg", "Se", "Mg", "Se", "Cd", "Se", "Mg", "Se", "Mg", "Se", "Mg", "Se", "In", "P", "In", "P", "In", "P", "In", "P", "In", "P", "In", "P", "In", "P", "In", "P", "In", "P", "In", "P", "In", "P", "In", "P", "In", "P", "In", "P", "In", "P", "In", "P", "In", "P", "In", "P", "In", "P", "In", "P", "In", "P", "In", "P", "In", "P", "In", "P", "In", "P", "In", "P", "In", "P", "In", "P", "In", "P", "In", "P", "In", "P", "In", "P"], "positions_A": [[8.298, 0.07, 1.014], [8.319, 1.308, 3.36], [2.095, 2.879, 3.305], [2.085, 4.34, 1.103], [8.308, 11.693, 5.492], [8.267, 1.382, 7.587], [2.106, 2.881, 7.62], [2.134, 4.393, 5.459], [8.317, 5.972, 1.012], [8.274, 7.333, 3.281], [2.109, 8.831, 3.324], [2.12, 10.259, 1.083], [8.298, 5.891, 5.483], [8.316, 7.404, 7.648], [2.096, 8.82, 7.643], [2.087, 10.273, 5.542], [4.172, 0.014, 1.077], [4.162, 1.252, 3.311], [6.224, 2.891, 3.337], [6.239, 4.323, 1.112], [4.182, 11.709, 5.499], [4.232, 1.326, 7.648], [6.232, 2.891, 7.641], [6.176, 4.337, 5.542], [4.169, 5.99, 1.032], [4.231, 7.276, 3.351], [6.234, 8.832, 3.311], [6.193, 10.211, 1.133], [4.173, 5.892, 5.487], [4.163, 7.345, 7.587], [6.222, 8.835, 7.63], [6.241, 10.211, 5.468], [8.294, -0.045, 9.81], [8.318, 1.319, 12.073], [2.099, 2.891, 12.014], [2.087, 4.337, 9.818], [8.311, 11.696, 14.206], [8.282, 1.395, 16.314], [2.088, 2.989, 16.43], [2.133, 4.386, 14.176], [8.305, 5.903, 9.814], [8.271, 7.356, 12.011], [2.111, 8.852, 12.019], [2.137, 10.228, 9.768], [8.302, 5.882, 14.192], [8.32, 7.378, 16.388], [2.094, 8.846, 16.381], [2.085, 10.264, 14.256], [4.175, -0.035, 9.811], [4.163, 1.259, 12.011], [6.221, 2.905, 12.024], [6.24, 4.279, 9.777], [4.177, 11.705, 14.192], [4.211, 1.387, 16.314], [6.244, 2.94, 16.376], [6.178, 4.334, 14.238], [4.183, 5.922, 9.811], [4.231, 7.29, 12.071], [6.228, 8.853, 12.009], [6.171, 10.162, 9.818], [4.171, 5.885, 14.196], [4.163, 7.33, 16.326], [6.228, 8.858, 16.356], [6.241, 10.21, 14.179], [-0.005, -0.058, 18.562], [-0.003, 1.53, 20.543], [2.08, 2.998, 20.547], [2.081, 4.456, 18.47], [-0.0, 0.055, 22.627], [-0.001, 1.524, 24.71], [2.081, 2.994, 24.717], [2.081, 4.462, 22.637], [-0.001, 0.054, 26.791], [-0.002, 1.529, 28.869], [2.08, 2.999, 28.877], [2.08, 4.47, 26.796], [-0.001, 0.067, 30.958], [-0.003, 1.508, 33.045], [2.101, 2.901, 32.96], [2.081, 4.472, 30.964], [-0.019, 5.854, 18.582], [-0.001, 7.422, 20.571], [2.081, 8.895, 20.529], [2.083, 10.3, 18.418], [-0.0, 5.936, 22.642], [-0.0, 7.413, 24.717], [2.081, 8.883, 24.707], [2.081, 10.352, 22.625], [-0.001, 5.94, 26.795], [-0.001, 7.407, 28.878], [2.079, 8.882, 28.87], [2.08, 10.353, 26.791], [-0.001, 5.942, 30.966], [-0.001, 7.405, 33.04], [2.084, 8.818, 32.94], [2.082, 10.374, 30.941], [4.167, -0.055, 18.569], [4.164, 1.533, 20.549], [6.243, 3.01, 20.526], [6.244, 4.408, 18.405], [4.162, 0.056, 22.631], [4.161, 1.523, 24.717], [6.241, 2.995, 24.71], [6.242, 4.462, 22.626], [4.161, 0.055, 26.801], [4.16, 1.528, 28.883], [6.24, 3.0, 28.875], [6.241, 4.469, 26.791], [4.159, 0.077, 30.982], [4.162, 1.454, 33.114], [6.22, 2.903, 32.954], [6.238, 4.476, 30.96], [4.182, 5.853, 18.566], [4.164, 7.421, 20.557], [6.243, 8.894, 20.533], [6.24, 10.285, 18.415], [4.161, 5.936, 22.631], [4.161, 7.411, 24.709], [6.241, 8.884, 24.71], [6.242, 10.353, 22.628], [4.161, 5.941, 26.79], [4.16, 7.409, 28.873], [6.241, 8.881, 28.877], [6.241, 10.352, 26.796], [4.158, 5.942, 30.958], [4.16, 7.393, 33.04], [6.237, 8.817, 32.948], [6.239, 10.374, 30.95]]}, "run_times": ["r²SCAN+rVV10 relaxation of a strained layer in VASP, 2 runs (4 to 32 atoms): 53 to 2,430 s each on 16 vCPUs (AMD EPYC, Intel Xeon).", "r²SCAN and HSE06 levels of a strained layer in VASP, 2 runs (4 to 32 atoms): 90 to 1,661 s each on 16 vCPUs (AMD EPYC, Intel Xeon).", "r²SCAN levels of a strained layer, without and with spin–orbit coupling, in VASP, 2 runs (4 to 32 atoms): 52 to 772 s each on 16 vCPUs (AMD EPYC, Intel Xeon).", "r²SCAN relaxation of the superlattice in VASP (128 atoms): 2,842 s on 60 vCPUs (AMD EPYC)."]}